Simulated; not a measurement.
{"formula": "Sr3GeO5", "space_group": "P4/ncc", "property": "point defect", "of": {"defect": "O vacancy", "site": ["O", "4c", 0.25, 0.25, 0.2079]}, "method": {"name": "r²SCAN supercell at one k-point, searched from several starting structures in PBEsol, corrected for its size, and set against HSE06's band edges", "program": "VASP 6.6.1, with our DFT code for the band edges and the permittivity, and pydefect 0.10.1 for the correction", "known_error": "Seven anion vacancies' levels were 0.6 eV from measured ones on average; formation energies were 0.5 eV off for Schottky and Frenkel pairs, nearly all in halides, and a like calculation of neutral oxygen vacancies was 0.8 eV off."}, "notes": ["The remaining notes are on the crystal's structure and ground state.", "The gap in r²SCAN is typically 20 to 30% too narrow, by our tests."], "caution": "Some of these results are doubtful; see the notes after them.", "structure": {"origin_choice": 2, "cell": {"a": 7.073, "c": 11.117}, "sites": [["Sr", "4c", 0.25, 0.25, -0.0114], ["Sr", "8f", 0.0559, 0.9441, 0.25], ["Ge", "4b", 0.75, 0.25, 0], ["O", "4c", 0.25, 0.25, 0.2079], ["O", "16g", 0.163, 0.5755, 0.4023]], "relaxed_in": "r²SCAN", "starting_structure": "a calculated one from the Materials Project"}, "values": {"host_band_gap_eV": 4.62, "stable_charges": [2, 1, 0], "further_charges_may_be_stable": true, "transition_levels": [{"charges": "+2/+1", "above_valence_band_eV": 2.91, "below_conduction_band_eV": 1.72}, {"charges": "+1/0", "above_valence_band_eV": 4.09, "below_conduction_band_eV": 0.54}], "formation_energy_with_fermi_level_at_valence_band_top_eV": {"+2": -4.28, "+1": -1.37, "0": 2.72}, "formation_energy_with_fermi_level_in_mid_gap_eV": 0.35, "growth_for_these_energies": {"favours_the_defect": "most", "chemical_potentials_from_elements_at_0_K_eV": {"O": -3.66}, "in_equilibrium_with": ["the phases into which the crystal would decompose, in its place", "elemental Ge", "solid SrO from the Materials Project", "solid Sr₂GeO₄ from the Materials Project"]}, "opposite_growth": {"chemical_potentials_from_elements_at_0_K_eV": {"O": -1.1}, "in_equilibrium_with": ["the phases into which the crystal would decompose, in its place", "O₂ gas at 1000 K and 1 bar"], "adds_to_formation_energy_eV": 2.56}, "unpaired_electrons": {"+2": 0, "+1": 1, "0": 0}, "capture_of_a_carrier": {"charge_before": 1, "captures": "hole", "zero_phonon_line_eV": 2.91, "relaxation_energy_eV": 1.09, "mean_phonon_energy_meV": 40, "huang_rhys_factor": 27.1, "classical_barrier_to_nonradiative_capture_eV": 0.75, "emission_peak_if_radiative_eV": 1.81, "emission_width_at_300_K_eV": 0.61}}, "ground_state": {"method": "r²SCAN", "program": "our DFT code", "energy_above_hull_meV_per_atom": 6, "magnetic_order": "none"}, "notes_on_the_results": {"notes": ["Charges from +2 to 0 were calculated, in a supercell of 72 atoms whose images lie 10.0 Å apart. There, at one mean-value k-point, away from Γ, VASP relaxed seven defect structures with PBEsol, and then, with r²SCAN, the best at each charge that the defect held. A relaxation stops, often at its first step in the second functional, once it is predicted to gain under 4 meV more in the first or 8 meV in the second, and that gain is counted. One that runs out of steps may have up to 50 meV left. The size correction (after Kumagai and Oba) uses a static permittivity of 11.0 to 14.0 by axis. Of two sites it is on the one that is lowest at a charge of +2, by 2.63 eV in PBEsol. Its other charges were started only there, and on another site its levels may differ.", "Aligned by the mean electrostatic potential, HSE06's valence-band top lies 0.75 eV below r²SCAN's, and its conduction-band bottom 0.21 eV above r²SCAN's, whose gap is 3.67 eV with the supercell's settings. Unless it is said below, a deep level stays put while those edges move, so its depth changes by that edge's shift.", "At a charge of +2, its 5 nearest Sr (at first 2.44 to 2.60 Å away) move about 0.3 Å outwards. At a charge of +1, with one unpaired electron and 54% of the atoms' spin on five Sr, its 5 nearest Sr (at first 2.44 to 2.60 Å away) move about 0.2 Å outwards. At a charge of 0, its 5 nearest Sr (at first 2.44 to 2.60 Å away) move about 0.15 Å outwards.", "These energies put the crystal 6 meV per atom above its competing phases of other formulas, which is within the functional's error, so it is taken as level with them, which narrows the chemical potentials' range or fixes them.", "At a charge of +1 the defect can capture a hole from the valence-band top, which frees 2.91 eV. The atoms then move, by 3.3 amu^½ Å in mass-weighted distance, and give 1.09 eV to phonons, so the emission peaks at 1.81 eV. Of that relaxation, 0.47 eV is the correction for the cell's size, mostly for the ions' polarisation beyond it. The motion and its forces are only those within the cell. By the forces that set off that motion, the phonons' mean energy is 40 meV, and so the Huang–Rhys factor is 27. That makes the band 0.50 eV wide at half its height in the cold, and 0.61 eV at 300 K. The two states' parabolas cross 0.75 eV up, which is the classical barrier to capture without light. Any error in HSE06's gap passes into these energies. Stiff modes rule the phonons' mean energy, so the Huang–Rhys factor is a lower bound. The hole is taken from its band's edge, though by this method it first traps itself in this crystal, by 0.84 eV, which would lower the zero-phonon line by as much. In our tests in GaN, this method's emission peaks were 0.15 to 0.9 eV too low.", "No run was made at a negative charge, since the search stops where PBEsol shows no level of the defect's own for more electrons, so such a state isn't ruled out.", "O₂ is taken as no richer than at 1000 K and 1 bar, and all else is at 0 K. With the Fermi level less than 2.14 eV above the valence-band top its energy is below zero, so it would form until it had pushed the Fermi level back.", "HSE06 often makes so wide a gap too narrow, by a few tenths of an eV or, in the widest, by over 2 eV, so levels may lie further from one edge or both than is given, and one just inside the true gap may be missed. The edges' error also passes into the formation energies of charged states, and of those with a shallow or localised carrier.", "The remaining notes are on the crystal's structure and ground state.", "The crystal's relaxation moved far from the starting structure."]}, "run_times": {"this_property": ["Our DFT code, r²SCAN single point (36 atoms, 16 k-points): 11 s on 4 vCPUs (AMD EPYC).", "Our DFT code, HSE06 single point with band energies (36 atoms, 18 k-points, bands at 1 k-point): 2.1 min on 16 vCPUs (AMD EPYC).", "Our DFT code, r²SCAN single point with band energies (36 atoms, 32 k-points, bands at 4 k-points): 17 s on 4 vCPUs (AMD EPYC).", "Our DFT code, r²SCAN DFPT Γ-point phonons, permittivity and Born charges with their ground state (36 atoms, 16 k-points, further k-points of its own for the field's response): 82 s on 16 vCPUs (AMD EPYC).", "pydefect, finite-size charge corrections, 9 runs: 2 to 3 s each on 4 vCPUs, summing to 23 s.", "Its runs, timed or not, include those on the perfect crystal, and any on an element, but not those behind its hull of competing phases."]}}